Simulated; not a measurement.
{"formula": "Y3Ni2Sn4", "space_group": "C2/m", "property": "Mössbauer parameters", "of": {"nucleus": "119Sn"}, "method": {"name": "r²SCAN", "program": "dft", "known_error": "In our tests its isomer shifts missed 27 measured ones by 0.12 mm/s on average, and its splittings were typically a quarter off, and too large for tin(II)."}, "notes": ["The parameters are for atoms at rest. Velocities are for the γ ray of 23.87 keV. The splitting has the sign of eQVzz, for the excited level's tabulated quadrupole moment Q of −132 mb (Stone, IAEA, INDC(NDS)-0833, 2021). A site's number counts its element's sites in the structure's order.", "The isomer shift is against CaSnO₃ or SnO₂, from the density at the nucleus by a straight line that is fitted to the measured shifts of 27 sites. How well it ranks similar crystals hasn't been tested.", "Spin–orbit coupling is left out, which can move the gradients at and beside Sn. In our tests it moved some heavy elements' by next to nothing, and Bi's in Bi₂Se₃ by over half."], "structure": {"cell": {"a": 11.314, "b": 4.382, "c": 8.496, "beta": 105.03}, "sites": [["Y", "2a", 0, 0, 0], ["Y", "4i", 0.3715, 0, 0.3133], ["Ni", "4i", 0.2948, 0, 0.6072], ["Sn", "4i", 0.0877, 0, 0.3877], ["Sn", "4i", 0.2962, 0, 0.9128]], "relaxed_in": "r²SCAN", "starting_structure": "a calculated one from the Alexandria database"}, "values": {"sites": {"Sn1": {"isomer_shift_mm_per_s": 1.73, "quadrupole_splitting_mm_per_s": -1.34, "Vzz_1e21_V_per_m2": 16.2, "asymmetry": 0.12, "Vzz_axis": "at 68° to its shortest bond (to Ni)"}, "Sn2": {"isomer_shift_mm_per_s": 1.94, "quadrupole_splitting_mm_per_s": 1.61, "Vzz_1e21_V_per_m2": -19.0, "asymmetry": 0.35, "Vzz_axis": "at 47° to its shortest bond (to Ni)"}}, "mean_isomer_shift_mm_per_s": 1.84}, "ground_state": {"method": "r²SCAN", "program": "dft", "energy_above_hull_meV_per_atom": 9, "magnetic_order": "none"}, "notes_on_the_results": {"notes": ["By Löwdin's projections, Sn1's valence shell holds 1.38 s and 3.14 p electrons, of which the p orbital along the axis of Vzz holds 0.91 electrons, and the two across it 1.11 each on average; Sn2's valence shell holds 1.39 s and 2.99 p electrons, of which the p orbital along the axis of Vzz holds 1.18 electrons, and the two across it 0.91 each on average. These counts move charge from anions to cations, so they compare only between sites with like neighbours, and to about 0.03 electron. In our tests such counts followed large changes of a gradient, but not always those of about 10%. In a few test crystals an s electron was worth about +3.6 mm/s of shift, and a p electron −0.4."]}, "run_times": {"this_property": ["r²SCAN single point with electric field gradients, 2 runs (9 atoms): 19 s (960 k-points) and 40 s (1,920 k-points) on 16 vCPUs (AMD EPYC).", "r²SCAN single point (9 atoms, 480 k-points): 14 s on 16 vCPUs (AMD EPYC).", "Together these used 19 vCPU-minutes."]}}